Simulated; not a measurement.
{"formula": "TiAg3Au12", "space_group": "P4/mmm", "property": "relaxed structure and formation energy", "method": {"name": "r²SCAN", "program": "dft", "known_error": "On alloys and other crystals with few anions or none in our tests, it missed measured formation enthalpies by 0.05 eV per atom and volumes by 1.5% on average. Its competing phases and elements may have used any of our builds. Put on one zero, their energies agreed within 0.13 meV per atom in nine of ten, but about one magnetic run in fifty ended in another state."}, "notes": ["A learned potential took the relaxation's first steps, and DFT finished it. No distortion of lower symmetry was looked for, except any that an order of spins or orbitals brings, so the crystal may be unstable against one.", "The values with spin–orbit coupling rest on a further run, with no atom moved and the spins started along c. All the others leave it out.", "The hull is built from a list of measured and predicted phases of these elements, in the same method. Most of those were relaxed by a learned potential and then loosely by DFT, which in a few left the potential's cell as it was.", "In our tests the cohesive energies of 22 transition metals missed by 0.4 eV per atom on average, and a compound carries its elements' errors in proportion.", "The states at the Fermi level are averaged over about 0.1 eV.", "A label such as Ag1 counts that element's sites, in the structure's order.", "The formation energy is relative to ω-Ti (lower in r²SCAN than its usual form), fcc Ag and fcc Au.", "Our list of phases has no other structure of this formula, so none was compared.", "r²SCAN can give a metal moments that are too large, or that the real one lacks, and can choose the wrong order."], "values": {"formation_energy_eV_per_atom": -0.103, "energy_above_hull_meV_per_atom": 35, "cohesive_energy_eV_per_atom": 3.5, "band_gap_eV": 0.0, "states_at_fermi_level_per_eV_per_atom": 0.38, "unenhanced_sommerfeld_coefficient_mJ_per_K2_per_mol_of_atoms": 0.89, "density_g_per_cm3": 16.32, "volume_Å3_per_atom": 17.39, "magnetic_order": "antiferromagnetic", "kind_of_order_is_decided_in_this_method": true, "net_moment_μB_per_formula_unit": 0.0, "formation_energy_with_spin_orbit_eV_per_atom": -0.109, "band_gap_with_spin_orbit_eV": 0.0, "states_at_fermi_level_with_spin_orbit_per_eV_per_atom": 0.4, "dimensions_of_bonding": 3, "is_polar": false, "nearest_neighbours_Å": {"Au–Au": 2.87, "Ti–Au": 2.87, "Ag–Au": 2.91}, "neighbours": {"Ti": "12 Au (8 at 2.87 and 4 at 2.91 Å) [cuboctahedron]", "Ag1 and Ag2": "12 Au at 2.91 to 2.94 Å [cuboctahedron]", "Au1": "8 Au at 2.87 Å and 4 Ti at 2.91 Å [cuboctahedron]", "Au2, Au3 and Au5": "4 Ag at 2.91 Å and 8 Au at 2.91 to 2.94 Å [cuboctahedron]", "Au4": "2 Ti at 2.87 Å, 8 Au (2 at 2.87, 4 at 2.91 and 2 at 2.94 Å) and 2 Ag at 2.94 Å [cuboctahedron]"}, "lowest_mixture_of_other_formulas": [{"formula": "AgAu3", "space_group": "Pm-3m", "share_of_atoms": 0.75, "formation_energy_eV_per_atom": -0.06, "structure_is_from": "the Materials Project"}, {"formula": "TiAu4", "space_group": "I4/m", "share_of_atoms": 0.156, "formation_energy_eV_per_atom": -0.305, "structure_is_from": "the Materials Project"}, {"formula": "TiAu2", "space_group": "Cmcm", "share_of_atoms": 0.094, "formation_energy_eV_per_atom": -0.489, "structure_is_from": "our own calculations"}], "energy_above_that_mixture_meV_per_atom": 35}, "structure": {"cell": {"a": 4.112, "c": 16.455}, "sites": [["Ti", "1a", 0, 0, 0], ["Ag", "1b", 0, 0, 0.5], ["Ag", "2g", 0, 0, 0.2496], ["Au", "1c", 0.5, 0.5, 0], ["Au", "1d", 0.5, 0.5, 0.5], ["Au", "2h", 0.5, 0.5, 0.2492], ["Au", "4i", 0, 0.5, 0.1218], ["Au", "4i", 0, 0.5, 0.3746]], "relaxed_in": "r²SCAN", "before_relaxation": {"source": "a calculated one from the Alexandria database", "space_group": "P4/mmm", "cell": {"a": 4.183, "c": 16.355}, "sites": [["Ti", "1a", 0, 0, 0], ["Ag", "1b", 0, 0, 0.5], ["Ag", "2g", 0, 0, 0.2491], ["Au", "1c", 0.5, 0.5, 0], ["Au", "1d", 0.5, 0.5, 0.5], ["Au", "2h", 0.5, 0.5, 0.2484], ["Au", "4i", 0, 0.5, 0.1208], ["Au", "4i", 0, 0.5, 0.3744]]}}, "run_times": {"relaxation_and_ground_state": ["The learned potential PET-MAD, first guess at the structure, which DFT may not use (16 atoms): 23 s on 4 vCPUs (AMD EPYC).", "r²SCAN single point, 3 runs (16 atoms): from 35 s (32 k-points, spin-polarised) to 67 s (144 k-points, spin-polarised, light settings) on 4 vCPUs (Intel Xeon), summing to 2.3 min.", "r²SCAN single point, 7 runs (spin-polarised): from 35 s (32 atoms, 72 k-points, light settings) to 2.8 min (32 atoms, 384 k-points) on 16 vCPUs (Intel Xeon), summing to 7.3 min.", "r²SCAN relaxation (16 atoms, 243 k-points, spin-polarised, 5 steps): 30 s on 16 vCPUs (Intel Xeon).", "r²SCAN single point with band energies (32 atoms, 384 k-points, bands at 63 k-points, spin-polarised): 3.3 min on 16 vCPUs (Intel Xeon).", "r²SCAN single point with density of states (32 atoms, 36 k-points, 288-point k-mesh for the density of states, spin-polarised): 1.7 min on 16 vCPUs (Intel Xeon).", "r²SCAN+SOC single point with density of states (32 atoms, 36 k-points, 288-point k-mesh for the density of states): 7.2 min on 16 vCPUs (Intel Xeon).", "Together these used 5.5 vCPU-hours."]}}